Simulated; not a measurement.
{"formula": "Cs2PdCl4", "space_group": "P4/mmm", "property": "Bader charges", "method": {"name": "r²SCAN+rVV10, with Bader's analysis of the density", "program": "our DFT code", "known_error": "In our tests on over 100 crystals, our DFT code's and VASP's mean charges of an element differed by 0.01 e in the median, and by about 0.3 e at most, in perchlorates, where our DFT code's match a calculation with all the electrons."}, "notes": ["A Bader charge is not an oxidation state: in a salt it's usually smaller, and in an alloy it also counts how the atoms share the space.", "Our own script averages the atoms' charges, and gives any maximum of the density on a bond between two like atoms of a non-metal or metalloid to those atoms.", "The remaining notes are on the crystal's structure and ground state.", "In our tests on compounds of Rh, Ir, Pd, Pt or Au with oxygen or a halogen, the gap in r²SCAN+rVV10 was typically 30 to 50% narrower than HSE06's, which may itself be too wide."], "values": {"mean_charges_e": {"Cs": 0.87, "Pd": 0.64, "Cl": -0.59}, "mean_basin_volumes_Å3": {"Cs": 37.1, "Pd": 23.7, "Cl": 32.0}}, "structure": {"cell": {"a": 7.396, "c": 4.604}, "sites": [["Cs", "2e", 0, 0.5, 0.5], ["Pd", "1a", 0, 0, 0], ["Cl", "4j", 0.2218, 0.2218, 0]], "relaxed_in": "r²SCAN+rVV10", "starting_structure": "a measured one from the Crystallography Open Database"}, "ground_state": {"method": "r²SCAN+rVV10", "program": "our DFT code", "energy_above_hull_meV_per_atom": 8, "magnetic_order": "none"}, "notes_on_the_results": {"notes": ["The basins leave out 10% of the cell, where the density is under 0.001 electrons per bohr³."]}, "run_times": {"this_property": ["Our DFT code, r²SCAN+rVV10 single point with Bader charges (7 atoms, 144 k-points): 15 s on 4 vCPUs (AMD EPYC)."]}}